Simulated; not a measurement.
{"formula": "Nb2Ga3Al4", "space_group": "C2/m", "property": "electric field gradients and quadrupole couplings", "method": {"name": "r²SCAN", "program": "dft", "known_error": "In our tests on 74 crystals, 83 quadrupole couplings of various elements lay typically 10% from the measured ones, and within 25% four times in five, though small ones can be far off."}, "notes": ["The gradients are for atoms at rest. Vzz is the tensor's principal value of largest size. A coupling is the size of eQVzz/h, for the isotope's tabulated quadrupole moment Q (Stone, IAEA, INDC(NDS)-0833, 2021). A site's number counts its element's sites in the structure's order."], "caution": "Some of these results are doubtful; see the notes after them.", "values": {"sites": {"Nb": {"Vzz_1e21_V_per_m2": -5.62, "asymmetry": 0.45, "isotope": "93Nb", "quadrupole_coupling_size_MHz": 43.5, "highest_NQR_line_MHz": 7.12}, "Ga1": {"Vzz_1e21_V_per_m2": 12.8, "asymmetry": 0.0, "isotope": "69Ga", "quadrupole_coupling_size_MHz": 53.1, "highest_NQR_line_MHz": 26.6}, "Ga2": {"Vzz_1e21_V_per_m2": 9.6, "asymmetry": 0.78, "isotope": "69Ga", "quadrupole_coupling_size_MHz": 39.7, "highest_NQR_line_MHz": 21.8}, "Al1": {"Vzz_1e21_V_per_m2": 1.61, "asymmetry": 0.92, "Vzz_axis": "at 44° to its shortest bond (to Al)", "isotope": "27Al", "quadrupole_coupling_size_MHz": 5.71, "highest_NQR_line_MHz": 1.53}, "Al2": {"Vzz_1e21_V_per_m2": -0.97, "asymmetry": 0.66, "Vzz_axis": "along a", "isotope": "27Al", "quadrupole_coupling_size_MHz": 3.44, "highest_NQR_line_MHz": 0.964}}}, "structure": {"cell": {"a": 9.447, "b": 3.755, "c": 8.661, "beta": 110.51}, "sites": [["Nb", "4i", 0.3533, 0, 0.7843], ["Ga", "2a", 0, 0, 0], ["Ga", "4i", 0.3203, 0, 0.4476], ["Al", "4i", 0.0195, 0, 0.6728], ["Al", "4i", 0.3229, 0, 0.111]], "relaxed_in": "r²SCAN", "starting_structure": "a calculated one from the Alexandria database"}, "ground_state": {"method": "r²SCAN", "program": "dft", "energy_above_hull_meV_per_atom": 104, "magnetic_order": "none"}, "notes_on_the_results": {"notes": ["By Löwdin's projections, Al1's p orbital along the axis of Vzz holds 0.62 electrons, and the two across it 0.71 each on average; Al2's p orbital along the axis of Vzz holds 0.76 electrons, and the two across it 0.70 each on average. These counts move charge from anions to cations, so they compare only between sites with like neighbours, and to about 0.03 electron. In our tests an imbalance of under 0.2 electron followed the gradient poorly.", "At Nb, Ga1 and Ga2, a coarser mesh of k-points may change the gradient by up to a quarter, or by 0.04 × 10²¹ V/m² where it is small.", "Where the asymmetry is near 1, Vzz's sign and axis say little."]}, "run_times": {"this_property": ["r²SCAN single point with electric field gradients, 2 runs (9 atoms): 14 s (2,904 k-points) and 14 s (1,458 k-points) on 16 vCPUs (AMD EPYC).", "r²SCAN single point (9 atoms, 675 k-points): 13 s on 16 vCPUs (Intel Xeon).", "Together these used 11 vCPU-minutes."]}}